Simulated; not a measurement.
{"formula": "Ba3Lu2O7", "space_group": "I4/mmm", "property": "Bader charges", "method": {"name": "r²SCAN, with Bader's analysis of the density", "program": "our DFT code", "known_error": "In our tests on over 100 crystals, our DFT code's and VASP's mean charges of an element differed by 0.01 e in the median, and by about 0.3 e at most, in perchlorates, where our DFT code's match a calculation with all the electrons."}, "notes": ["Sites are numbered by element in the order of the structure's list, and are given only where an element's atoms differ by 0.05 e or more.", "A Bader charge is not an oxidation state: in a salt it's usually smaller, and in an alloy it also counts how the atoms share the space.", "Our own script averages the atoms' charges, and gives any maximum of the density on a bond between two like atoms of a non-metal or metalloid to those atoms.", "Electrons between the atoms, as in an electride, count as an atom's unless the density has a maximum there.", "The remaining notes are on the crystal's structure and ground state.", "Without a U, r²SCAN can turn an insulating oxide or halide with moments into a metal.", "r²SCAN can give a metal moments that are too large, or that the real one lacks, and can choose the wrong order."], "caution": "The crystal's structure or ground state is in some doubt; see the notes after the results.", "structure": {"cell": {"a": 4.283, "c": 21.842}, "sites": [["Ba", "2a", 0, 0, 0], ["Ba", "4e", 0, 0, 0.1843], ["Lu", "4e", 0, 0, 0.4019], ["O", "2b", 0, 0, 0.5], ["O", "4e", 0, 0, 0.3031], ["O", "8g", 0, 0.5, 0.0976]], "relaxed_in": "r²SCAN", "starting_structure": "a calculated one from the Alexandria database"}, "values": {"mean_charges_e": {"Ba": 1.56, "Lu": 2.2, "O": -1.3}, "charges_of_unlike_sites_e": {"O1": -1.25, "O2": -1.29, "O3": -1.31}, "mean_basin_volumes_Å3": {"Ba": 24.3, "Lu": 10.8, "O": 15.1}}, "ground_state": {"method": "r²SCAN", "program": "our DFT code", "energy_above_hull_meV_per_atom": 71, "magnetic_order": "ferromagnetic", "kind_of_order_is_decided_in_this_method": false}, "notes_on_the_results": {"notes": ["The remaining notes are on the crystal's structure and ground state.", "The magnetic order is undecided, since the lowest states are too close to rank with confidence.", "Its largest moments lie on anions, and r²SCAN could have missed a gap that needs a distortion, or an order of the orbitals or charges."]}, "run_times": {"this_property": ["Our DFT code, r²SCAN single point with Bader charges (12 atoms, 512 k-points, spin-polarised): 23 s on 16 vCPUs (AMD EPYC)."]}}